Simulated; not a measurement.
{"formula": "Bi2Ti4O11", "space_group": "C2/m", "property": "lattice thermal conductivity", "of": {"temperature_K": 300}, "method": {"name": "harmonic phonons by finite displacements in r²SCAN", "program": "Our DFT code for the forces and phonopy 4.13 for the interpolation, with our own scripts for the force constants and sums", "known_error": "In our tests of r²SCAN, 11 of 136 crystals with a measured structure had an imaginary mode, and in 7 crystals whose lowest mode was at 20i to 73i cm⁻¹, VASP's lay within 9 cm⁻¹ of it."}, "notes": ["The vibrations are calculated without spin–orbit coupling, which can shift them with such heavy atoms."], "structure": {"cell": {"a": 14.723, "b": 3.777, "c": 10.164, "beta": 132.79}, "sites": [["Bi", "4i", 0.3898, 0, 0.1404], ["Ti", "4i", 0.1191, 0, 0.5331], ["Ti", "4i", 0.1618, 0, 0.2183], ["O", "2a", 0, 0, 0], ["O", "4i", 0.0633, 0, 0.6683], ["O", "4i", 0.1255, 0, 0.3551], ["O", "4i", 0.2094, 0, 0.0501], ["O", "4i", 0.2994, 0, 0.7601], ["O", "4i", 0.3547, 0, 0.4291]], "relaxed_in": "r²SCAN", "starting_structure": "a calculated one from the Materials Project"}, "values": {"conductivity_W_per_m_K": null}, "ground_state": {"method": "r²SCAN", "program": "our DFT code", "energy_above_hull_meV_per_atom": 0, "magnetic_order": "none"}, "notes_on_the_results": {"notes": ["No conductivity was calculated, since the Boltzmann equation needs every phonon to be real.", "There are imaginary modes at 5 of the 6 wavevectors that were calculated. The lowest calculated mode is 51i cm⁻¹ at Γ. It has 46% of its kinetic energy on Bi, 34% on O and 20% on Ti, and moves the atoms mostly along b. O moves furthest. So the crystal would distort at 0 K, unless zero-point motion prevents it. Heat can make such a structure stable, which harmonic phonons can't show.", "The remaining notes are on the crystal's structure and ground state.", "Without spin–orbit coupling, a wide gap in r²SCAN of an oxide of Bi is typically within about 10% of the measured edge of absorption."]}, "run_times": {"this_property": ["Our DFT code, r²SCAN single point (17 atoms, 96 k-points): 17 s on 4 vCPUs (AMD EPYC).", "Our DFT code, r²SCAN single point, 146 runs: from 8 s (17 atoms, 96 k-points) to 50 s (34 atoms, 48 k-points) on 16 vCPUs, summing to 66 min.", "Our DFT code, r²SCAN DFPT permittivity and Born charges with their ground state (17 atoms, 81 k-points, 160-point k-mesh for the field's response in a reduced basis): 1.8 min on 16 vCPUs (AMD EPYC).", "phonopy, phonon spectrum and thermal properties from given force constants (17 atoms): 32 s on 4 vCPUs (Intel Xeon).", "phonopy, phonon density of states from given force constants (17 atoms): 13 s on 4 vCPUs (Intel Xeon).", "Together these used 18 vCPU-hours."]}}